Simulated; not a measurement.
{"formula": "KCoInCl6", "space_group": "C2", "property": "magnetic ground state among collinear orders", "method": {"name": "r²SCAN+U+rVV10 (U = 2.3 eV on Co)", "program": "dft", "known_error": "On oxides and halides with a U in our tests, it told rightly whether a magnet has a net moment or is an antiferromagnet in 158 of 184, missed measured ordered moments by 0.3 μB on average, and gave an order to 10 of 11 that really have none. Its competing phases and elements may have used any of our builds. Put on one zero, their energies agreed within 0.13 meV per atom in nine of ten, but about one magnetic run in fifty ended in another state."}, "notes": ["The moments are spins alone, and a site's is that within a sphere whose radius is about 0.4 of its atom's shortest bond.", "A label such as Cl3 counts that element's sites, in the structure's order.", "The crystal's structure is within 0.1 Å of space group P312.", "In our tests on five chlorides and bromides, the gap in r²SCAN with a U was up to 1.5 eV too narrow.", "With a U, an order of the d orbitals can distort a crystal far more than it really does."], "caution": "Some of these results are doubtful; see the notes after them.", "structure": {"cell": {"a": 6.421, "b": 11.179, "c": 6.752, "beta": 90.18}, "sites": [["K", "2a", 0, 0, 0], ["Co", "2b", 0, 0.6667, 0.5], ["In", "2b", 0, 0.3337, 0.5], ["Cl", "4c", 0.1261, 0.5042, 0.7137], ["Cl", "4c", 0.177, 0.8138, 0.7103], ["Cl", "4c", 0.19, 0.1822, 0.711]], "relaxed_in": "r²SCAN+U+rVV10 (U = 2.3 eV on Co)", "starting_structure": "a calculated one from the Alexandria database"}, "values": {"magnetic_order": "antiferromagnetic", "kind_of_order_is_decided_in_this_method": false, "net_moment_μB_per_formula_unit": 0.0, "site_moments_μB": {"Co": [2.68, -2.68], "Cl3": [0.03, -0.03], "Cl1": [0.03, -0.03], "Cl2": [0.03, -0.03]}, "list_of_orders": [{"order": "the ground state's order (spins opposed in all of the Co–Co pairs at 6.42 Å, half at 6.45 Å and none at 6.75 Å)", "energy_meV_per_magnetic_atom": -0.3}, {"order": "spins opposed in all of the Co–Co pairs at 6.42 Å, half at 6.45 Å and all at 6.75 Å", "energy_meV_per_magnetic_atom": -0.3}, {"order": "spins opposed in none of the Co–Co pairs at 6.42 Å, all at 6.45 Å and all at 6.75 Å", "energy_meV_per_magnetic_atom": -0.1}, {"order": "spins opposed in none of the Co–Co pairs at 6.42 Å, all at 6.45 Å and none at 6.75 Å", "energy_meV_per_magnetic_atom": -0.1}, {"order": "parallel spins", "energy_meV_per_magnetic_atom": 0}]}, "ground_state": {"method": "r²SCAN+U+rVV10", "program": "dft", "energy_above_hull_meV_per_atom": 8}, "notes_on_the_results": {"notes": ["By their coarse meshes of k-points, the list's energies can be several meV off.", "The lowest orders that were compared lie within 1 meV per magnetic atom of each other, so in this method the crystal would order only below about 10 K, if at all, unless other pairs of spins couple more strongly.", "The crystal's relaxation began in space group P312 with 9 atoms in the primitive cell, and didn't keep that symmetry.", "The magnetic order is undecided, since the lowest states are too close to rank with confidence. One of them has a net moment of 3.0 μB per formula unit, and the values are for another. Spins are opposed in all of the Co–Co pairs at 6.42 Å and in half at 6.45 Å. The spins form alternating (110) layers, 5.6 Å apart. With its spins parallel, the net moment is 3.00 μB per formula unit, which counts the spin outside the spheres too.", "This is the lowest state found from seven collinear starts. The list's distances and energies, per Co, are from rougher runs with fewer k-points, on the structure relaxed from parallel spins. With the full k-points, and relaxed only where that promised a gain, this state lies 0.3 meV per Co below parallel spins. Relaxing this order promised next to no gain, so its structure is the one to which the parallel start relaxed. The gap depends on the order: in r²SCAN+U+rVV10 and on the same k-points, another state, with a net moment of 3.0 μB per formula unit, has a gap that is 0.07 eV narrower. The list leaves out further states, from −0.1 up.", "The electrons with a U may settle in several states, and this is the lowest that a search found in this cell. The orbitals with a U have less symmetry than the starting structure, and the atoms were free to follow. A run that starts from free atoms' orbitals, with high parallel spins, ends instead in a metal. That lies 104 meV per atom above the lowest state that a search of the orbitals finds, with both on a starting guess that a learned potential had relaxed and DFT hadn't."]}}